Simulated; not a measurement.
{"formula": "Mn3P2", "space_group": "C2/m", "property": "band gap", "method": {"name": "HSE06, without phonons or spin–orbit coupling", "program": "dft", "known_error": "In our tests HSE06 closed several narrow gaps, of up to 0.3 eV, and an optical one of 0.75 eV. A zero can also be false where the real crystal has a lower symmetry."}, "notes": ["The run keeps the crystal's symmetry, so it could miss a gap that needs orbitals or charges to order.", "The remaining notes are on the crystal's structure and ground state.", "r²SCAN can give a metal moments that are too large, or that the real one lacks, and can choose the wrong order.", "r²SCAN's large moments on Mn made several metals' volumes over 5% too large in our tests."], "values": {"band_gap_eV": 0.0}, "structure": {"cell": {"a": 12.542, "b": 3.351, "c": 8.842, "beta": 133.07}, "sites": [["Mn", "2a", 0, 0, 0], ["Mn", "2d", 0, 0.5, 0.5], ["Mn", "4i", 0.1216, 0, 0.4153], ["Mn", "4i", 0.2148, 0, 0.8372], ["P", "4i", 0.2507, 0, 0.3209], ["P", "4i", 0.4432, 0, 0.175]], "relaxed_in": "r²SCAN", "starting_structure": "a guess, made by putting other elements into another crystal's structure, and relaxing or resizing it with learned potentials"}, "ground_state": {"method": "r²SCAN", "program": "dft", "energy_above_hull_meV_per_atom": 0, "band_gap_eV": 0.0, "magnetic_order": "antiferromagnetic"}, "run_times": {"this_property": ["HSE06 single point with band energies (20 atoms, 72 k-points, bands at 16 k-points, spin-polarised): 2.3 min on 16 vCPUs (Intel Xeon).", "HSE06 single point (20 atoms, 72 k-points, spin-polarised): 59 s on 16 vCPUs (Intel Xeon).", "Together these used 52 vCPU-minutes."]}}